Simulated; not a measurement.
{"formula": "RuAsTe", "space_group": "P2_1/c", "property": "point defect", "of": {"defect": "As vacancy"}, "method": {"name": "HSE06 supercell at one k-point, with the atoms held where r²SCAN left them after a search in PBEsol, and corrected for its size", "program": "VASP 6.6.1, with our DFT code for the band gap and the permittivities, and pydefect 0.10.1 for the correction"}, "notes": ["Charges from +3 to −3 were calculated, in a supercell of 48 atoms whose images lie 9.5 Å apart. There, at one mean-value k-point, away from Γ, VASP relaxed 19 defect structures with PBEsol, and then, with r²SCAN, the best at each charge that the defect held. A relaxation stops, often at its first step in the second functional, once it is predicted to gain under 4 meV more in the first or 8 meV in the second, and that gain is counted. One that runs out of steps may have up to 50 meV left. The size correction (after Kumagai and Oba) uses a static permittivity of 23 to 28 by axis."], "caution": "The crystal's structure or ground state is in some doubt; see the notes after the results.", "structure": {"cell": {"a": 6.396, "b": 6.327, "c": 6.439, "beta": 113.39}, "sites": [["Ru", "4e", 0.215, 0.009, 0.2056], ["As", "4e", 0.1462, 0.1436, 0.8309], ["Te", "4e", 0.344, 0.6247, 0.134]], "relaxed_in": "r²SCAN", "starting_structure": "a calculated one from the Materials Project"}, "values": {"host_band_gap_eV": 1.64, "stable_charges": [1, 0, -1], "transition_levels": [{"charges": "+1/0", "above_valence_band_eV": 0.21, "below_conduction_band_eV": 1.43}, {"charges": "0/-1", "above_valence_band_eV": 0.67, "below_conduction_band_eV": 0.97}]}, "ground_state": {"method": "r²SCAN", "program": "our DFT code", "energy_above_hull_meV_per_atom": 0, "magnetic_order": "none"}, "notes_on_the_results": {"notes": ["VASP then ran HSE06 on four of the defect's structures and on the perfect cell, with the atoms held. Those are the states that were stable in r²SCAN or might become so, and the hybrid hasn't tested any other charge. The valence-band top is the perfect cell's highest level, moved by r²SCAN's step from its k-point to the true top, and the gap of 1.6 eV is HSE06's by our DFT code. These values leave out spin–orbit coupling, which narrows the ground state's gap by 0.04 eV.", "As the Fermi level rises through the gap, the defect's charge goes from +1 to 0, then −1. (+1/0) lies 0.21 eV above the valence-band top and 1.43 eV below the conduction-band bottom. (0/−1) lies 0.67 eV above the valence-band top and 0.97 eV below the conduction-band bottom.", "Counting from the valence-band top, the study from r²SCAN's energies, in the same gap, has (+1/0) at 0.39 eV; (0/−1) at 0.75 eV.", "At a charge of +1, its 3 nearest Ru (at first 2.43 Å away) move about 0.05 Å outwards, and its nearest Te (at first 2.71 Å away) moves about 0.35 Å inwards. At a charge of 0, with one unpaired electron and 79% of the atoms' spin on two Ru, its 3 nearest Ru (at first 2.43 Å away) move about 0.1 Å outwards, and its nearest Te (at first 2.71 Å away) moves about 0.35 Å inwards. At a charge of −1, its 3 nearest Ru (at first 2.43 Å away) move about 0.15 Å outwards, and its nearest Te (at first 2.71 Å away) moves about 0.35 Å inwards.", "In HSE06 some of the charge is in a band at a charge of +2, so that state is left out.", "The remaining notes are on the crystal's structure and ground state.", "Without spin–orbit coupling, a narrow gap in r²SCAN of a compound of Sb, Te, Hg or Tl can be too wide as well as too narrow."], "on_the_method": {"known_error": "This sort of defect wasn't checked systematically, but donors' levels deeper than 0.1 eV were 0.3 eV from measured ones on average, and anion vacancies' 0.5 eV."}}, "run_times": {"this_property": ["Our DFT code, r²SCAN single point (12 atoms, 40 k-points): 11 s on 4 vCPUs (Intel Xeon 6975P-C).", "Our DFT code, HSE06 single point with band energies (12 atoms, 72 k-points, bands at 6 k-points): 6.1 min on 16 vCPUs (Intel Xeon).", "Our DFT code, r²SCAN single point with band energies (12 atoms, 80 k-points, bands at 4 k-points): 11 s on 4 vCPUs (Intel Xeon).", "Our DFT code, r²SCAN DFPT Γ-point phonons, permittivity and Born charges with their ground state (12 atoms, 96 k-points, further k-points of its own for the field's response): 6 s on one H100 GPU.", "pydefect, finite-size charge corrections, 26 runs: 1 to 4 s each on 4 vCPUs, summing to 59 s.", "Its runs, timed or not, include those on the perfect crystal, and the semilocal search for the defect's structures."]}}